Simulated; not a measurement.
{"material": "Pm-3m ThRh₃(111) on Fm-3m Pt(111)", "family": "joints between two conductors", "design": {"substrate": "Pt", "film": "ThRh3", "fit": 1}, "method": "One abrupt interface between two stoichiometric slabs in vacuum, at 0 K, with the film strained to the substrate. Indices are on the axes of each space group's standard setting. Each crystal was relaxed beforehand in r²SCAN+rVV10 in VASP. The learned potential PET-MAD ranked its faces and endings, and with D3 chose the arrangement, and but for magnetic metals and some other magnets set the film's thinning and inner displacements and each slab's far face, which DFT holds as they are. r²SCAN+rVV10 in our DFT code (PAW, 480 eV, dipole correction) relaxed up to 6 Å on each side of the interface, and the same atoms of each slab alone, for up to three pairs of endings. The values are those of the pair with the highest work of separation less the cost of its two cuts, which is the potential's less what the bare slabs gain in DFT.", "check_against_measurements": {"summary": "The works were compared with published values for 30 pairs. The 6 pairs of solid elements, whose values rest on estimated surface energies, were 0.27 J/m² off (root mean square), but the 24 of a metal on a carbide, nitride or boride, mostly measured as liquid drops and then raised by 28% (the median by which the solid metals' calculated surface energies exceed their liquids' measured surface tensions), were 1.3 J/m² too high on average, and their differences hardly beat predicting none (1.15 against 1.26 J/m²). The work functions of 41 faces, nearly all of elements, were 0.31 eV off, and 0.11 eV too low on average. Works between other compounds, and the distance, are unchecked. About a fifth of the library was added after this comparison: most of its magnets, ordered alloys and semimetals, every crystal of over 24 atoms, and those with Pr, Nd or a noble gas.", "properties": {"work of separation": {"bar": "missed, with an error in a change of 1.18 J/m², against a bar of 0.45 and 1.44 for predicting no change", "least_change_taken_as_resolved": "1.45 J/m²"}, "contact potential": {"bar": "missed, with an error in a change of 0.41 eV, against a bar of 0.30 and 0.82 for predicting no change", "least_change_taken_as_resolved": "0.45 eV"}}}, "warnings": ["Nothing tests how far the two crystals would react in time, or whether this interface could be grown. Other faces, endings or oxygen contents can give very different values."], "substrate": {"formula": "Pt", "space_group": "Fm-3m", "lattice_lengths_A": [3.935, 3.935, 3.935], "face": "(111)", "cells_in_the_ending": 1, "outer_planes_before_relaxing": "Pt, Pt at 2.3 Å", "bare_work_function_eV": 5.85}, "film": {"formula": "ThRh3", "space_group": "Pm-3m", "lattice_lengths_A": [4.095, 4.095, 4.095], "face": "(111)", "cells_in_the_ending": 1, "outer_planes_before_relaxing": "ThRh₃, ThRh₃ at 2.4 Å", "on_the_relaxed_bare_face": "each element's outermost atom lies at a depth of 0.0 Å for Th and 0.1 Å for Rh", "note": "The lattice lengths are the unstrained crystal's, and the bare levels the strained film's.", "bare_work_function_eV": 3.95}, "fit": "3 cells of ThRh₃(111) on 13 of Pt(111), with [11-2] along [3-41], in 87.2 Å² and 138 atoms; the film is strained by +0.0% and +0.0% in the plane and +0.1% along its normal", "values": {"work_of_separation_J_per_m2": 4.04, "shortest_distance_across_A": 2.57, "contact_potential_eV": -1.9}, "standard_errors": {}, "definitions": {"work_of_separation_J_per_m2": "The energy to part the interface into two relaxed slabs, with the film still strained.", "shortest_distance_across_A": "The shortest distance between an atom of the substrate and one of the film.", "contact_potential_eV": "The film's work function less the substrate's, on the bare faces that join."}, "search": ["the learned potential PET-MAD, with D3's dispersion, relaxed 32 placings, and has a work of separation of 4.08 J/m² for this one", "ThRh₃ ends, before relaxing and in one cell of its face, in ThRh₃, ThRh₃ at 2.4 Å"], "other_endings": [], "bonding": "shortest distance across 2.57 Å (Rh–Pt, the film's atom first); contacts within 1.17 times their covalent radii and 0.7 Å of both atoms' shortest: Rh–Pt 25.2 per nm² at 2.57–3.24 Å, Th–Pt 9.2 per nm² at 2.72–3.36 Å", "structure": {"cell_A": [[-2.783, 9.64, 0.0], [-6.957, -7.23, 0.0], [0.0, 0.0, 38.4]], "symbols": "Pt Pt Pt Pt Pt Pt Pt Pt Pt Pt Pt Pt Pt Pt Pt Pt Pt Pt Pt Pt Pt Pt Pt Pt Pt Pt Pt Pt Pt Pt Pt Pt Pt Pt Pt Pt Pt Pt Pt Pt Pt Pt Pt Pt Pt Pt Pt Pt Pt Pt Pt Pt Pt Pt Pt Pt Pt Pt Pt Pt Pt Pt Pt Pt Pt Pt Pt Pt Pt Pt Pt Pt Pt Pt Pt Pt Pt Pt Th Rh Rh Rh Th Rh Rh Rh Th Rh Rh Rh Th Rh Rh Rh Th Rh Rh Rh Th Rh Rh Rh Th Rh Rh Rh Th Rh Rh Rh Th Rh Rh Rh Th Rh Rh Rh Th Rh Rh Rh Th Rh Rh Rh Th Rh Rh Rh Th Rh Rh Rh Th Rh Rh Rh", "substrate_atoms": 78, "positions_from_the_learned_potential_A": [[-4.17, -4.01, 7.57], [-5.56, -3.21, 9.86], [-5.57, 4.82, 12.11], [-4.16, -4.02, 14.37], [-5.52, -3.24, 16.61], [-5.6, -4.86, 19.0], [-5.56, -1.6, 7.57], [-6.96, -0.8, 9.86], [-4.17, -2.41, 12.11], [-5.55, -1.61, 14.35], [-6.94, -0.8, 16.57], [-7.01, -2.46, 18.73], [-6.96, 0.81, 7.57], [-8.35, 1.61, 9.86], [-5.57, 0.0, 12.11], [-6.94, 0.81, 14.35], [-8.32, 1.61, 16.6], [-8.3, 0.01, 18.91], [-2.78, -1.6, 7.57], [-4.17, -0.8, 9.86], [-4.17, 7.23, 12.11], [-2.77, -1.6, 14.37], [-4.16, -0.82, 16.66], [-4.19, -2.43, 19.02], [-4.17, 0.81, 7.57], [-5.56, 1.61, 9.86], [-2.78, 0.0, 12.11], [-4.17, 0.8, 14.37], [-5.55, 1.61, 16.65], [-5.53, -0.06, 18.92], [-5.56, 3.22, 7.57], [-6.96, 4.02, 9.86], [-4.17, 2.41, 12.11], [-5.57, 3.21, 14.38], [-6.94, 4.01, 16.7], [-6.87, 2.35, 19.0], [-1.39, 0.81, 7.57], [-2.78, 1.61, 9.86], [-0.0, 0.0, 12.11], [-1.38, 0.81, 14.38], [-2.75, 1.59, 16.65], [-2.79, -0.0, 18.99], [-2.78, 3.22, 7.57], [-4.17, 4.02, 9.86], [-1.39, 2.41, 12.11], [-2.8, 3.2, 14.35], [-4.19, 4.02, 16.66], [-4.15, 2.41, 18.93], [-4.17, 5.63, 7.57], [-5.56, 6.43, 9.86], [-2.78, 4.82, 12.11], [-4.17, 5.62, 14.37], [-5.55, 6.45, 16.62], [-5.58, 4.9, 19.0], [-8.35, 3.22, 7.57], [-6.96, -5.62, 9.86], [-6.96, 2.41, 12.11], [-8.34, 3.22, 14.37], [-6.94, -5.59, 16.67], [-9.64, 2.42, 18.91], [-6.96, -4.01, 7.57], [-1.39, 4.02, 9.86], [-5.57, -4.82, 12.11], [-6.96, -4.02, 14.36], [-1.44, 3.99, 16.58], [-1.46, 2.42, 19.08], [-8.35, -1.6, 7.57], [-2.78, 6.43, 9.86], [-6.96, -2.41, 12.11], [-8.35, -1.6, 14.34], [-2.77, 6.43, 16.62], [-2.8, 4.88, 18.94], [-2.78, 8.04, 7.57], [-1.39, -0.8, 9.86], [-8.35, 0.0, 12.11], [-2.79, 8.04, 14.36], [-1.37, -0.79, 16.67], [-4.14, 7.27, 18.92], [-1.98, 2.72, 30.83], [-5.43, -0.86, 30.67], [-2.72, -0.08, 30.66], [-4.76, 1.87, 30.66], [-5.23, 3.52, 28.42], [-3.13, 1.53, 28.41], [-5.95, 0.72, 28.4], [-2.44, 4.3, 28.4], [-4.31, 0.31, 26.07], [-7.79, -3.3, 26.07], [-3.61, 3.13, 26.07], [-1.52, 1.11, 26.06], [-1.97, 2.7, 23.72], [-5.47, -0.89, 23.7], [-2.68, -0.09, 23.71], [-4.77, 1.91, 23.72], [-5.23, 3.48, 21.44], [-3.14, 1.49, 21.32], [-7.18, -4.91, 21.39], [-2.42, 4.3, 21.45], [-3.37, -2.91, 30.83], [-6.82, -6.49, 30.67], [-6.9, 3.94, 30.66], [-6.15, -3.75, 30.66], [-6.62, -2.1, 28.42], [-4.52, -4.09, 28.41], [-7.34, -4.91, 28.4], [-3.84, -1.32, 28.4], [-5.7, -5.31, 26.07], [-2.22, -1.7, 26.07], [-5.0, -2.5, 26.07], [-5.7, 5.13, 26.06], [-3.38, -2.89, 23.7], [-6.87, -6.52, 23.71], [-6.87, 3.93, 23.7], [-6.14, -3.69, 23.7], [-6.62, -2.05, 21.4], [-4.53, -4.08, 21.31], [-4.5, 6.22, 21.34], [-3.89, -1.14, 21.34], [-7.55, 1.11, 30.83], [-4.04, 4.76, 30.67], [-8.29, -1.69, 30.66], [-3.37, 7.5, 30.66], [-1.06, -0.49, 28.42], [-8.7, -0.07, 28.41], [-4.56, 6.34, 28.4], [-8.01, 2.7, 28.4], [-2.92, 5.94, 26.07], [-6.39, 2.32, 26.07], [-9.18, 1.52, 26.07], [-7.09, -0.5, 26.06], [-7.58, 1.13, 23.71], [-4.08, 4.72, 23.73], [-8.24, -1.7, 23.74], [-3.4, 7.53, 23.72], [-1.08, -0.55, 21.41], [-8.82, -0.21, 21.43], [-5.97, 0.78, 21.38], [-8.11, 2.83, 21.31]], "relaxed_positions_A": [[-4.17, -4.01, 7.57], [-5.56, -3.21, 9.86], [-5.57, 4.82, 12.11], [-4.16, -4.01, 14.36], [-5.53, -3.2, 16.6], [-5.63, -4.81, 18.98], [-5.56, -1.6, 7.57], [-6.96, -0.8, 9.86], [-4.17, -2.41, 12.11], [-5.55, -1.6, 14.34], [-6.95, -0.77, 16.54], [-7.05, -2.41, 18.7], [-6.96, 0.81, 7.57], [-8.35, 1.61, 9.86], [-5.57, 0.0, 12.11], [-6.95, 0.83, 14.34], [-8.33, 1.64, 16.59], [-8.33, 0.02, 18.9], [-2.78, -1.6, 7.57], [-4.17, -0.8, 9.86], [-4.17, 7.23, 12.11], [-2.77, -1.58, 14.35], [-4.16, -0.8, 16.63], [-4.23, -2.38, 19.0], [-4.17, 0.81, 7.57], [-5.56, 1.61, 9.86], [-2.78, 0.0, 12.11], [-4.17, 0.81, 14.36], [-5.57, 1.63, 16.63], [-5.56, -0.03, 18.89], [-5.56, 3.22, 7.57], [-6.96, 4.02, 9.86], [-4.17, 2.41, 12.11], [-5.58, 3.23, 14.37], [-6.97, 4.04, 16.69], [-6.88, 2.38, 19.0], [-1.39, 0.81, 7.57], [-2.78, 1.61, 9.86], [0.0, 0.0, 12.11], [-1.38, 0.83, 14.36], [-2.77, 1.61, 16.62], [-2.81, 0.03, 18.95], [-2.78, 3.22, 7.57], [-4.17, 4.02, 9.86], [-1.39, 2.41, 12.11], [-2.81, 3.21, 14.34], [-4.22, 4.05, 16.64], [-4.16, 2.42, 18.9], [-4.17, 5.63, 7.57], [-5.56, 6.43, 9.86], [-2.78, 4.82, 12.11], [-4.17, 5.63, 14.35], [-5.56, 6.48, 16.6], [-5.62, 4.95, 18.98], [-8.35, 3.22, 7.57], [-6.96, -5.62, 9.86], [-6.96, 2.41, 12.11], [-8.35, 3.25, 14.37], [-6.96, -5.55, 16.64], [-9.63, 2.46, 18.87], [-6.96, -4.01, 7.57], [-1.39, 4.02, 9.86], [-5.57, -4.82, 12.11], [-6.96, -3.99, 14.35], [-1.47, 4.02, 16.56], [-1.46, 2.45, 19.05], [-8.35, -1.6, 7.57], [-2.78, 6.43, 9.86], [-6.96, -2.41, 12.11], [-8.35, -1.59, 14.33], [-2.77, 6.46, 16.6], [-2.83, 4.87, 18.9], [-2.78, 8.04, 7.57], [-1.39, -0.8, 9.86], [-8.35, 0.0, 12.11], [-2.78, 8.06, 14.34], [-1.36, -0.75, 16.62], [-4.16, 7.29, 18.88], [-1.99, 2.74, 30.81], [-5.44, -0.84, 30.64], [-2.73, -0.06, 30.64], [-4.76, 1.89, 30.64], [-5.24, 3.54, 28.39], [-3.14, 1.55, 28.38], [-5.96, 0.74, 28.37], [-2.45, 4.32, 28.37], [-4.31, 0.33, 26.04], [-7.79, -3.29, 26.04], [-3.62, 3.15, 26.04], [-1.53, 1.13, 26.04], [-1.97, 2.73, 23.67], [-5.47, -0.87, 23.68], [-2.68, -0.07, 23.69], [-4.77, 1.93, 23.7], [-5.22, 3.5, 21.41], [-3.18, 1.51, 21.3], [-7.21, -4.9, 21.37], [-2.43, 4.4, 21.43], [-3.38, -2.89, 30.81], [-6.83, -6.47, 30.64], [-6.9, 3.96, 30.64], [-6.16, -3.73, 30.64], [-6.63, -2.08, 28.39], [-4.53, -4.07, 28.38], [-7.35, -4.89, 28.37], [-3.84, -1.3, 28.37], [-5.7, -5.29, 26.04], [-2.22, -1.68, 26.04], [-5.01, -2.48, 26.04], [-5.7, 5.14, 26.04], [-3.38, -2.87, 23.64], [-6.87, -6.5, 23.7], [-6.87, 3.96, 23.68], [-6.15, -3.68, 23.69], [-6.61, -2.06, 21.36], [-4.51, -4.09, 21.28], [-4.47, 6.27, 21.32], [-3.9, -1.11, 21.33], [-7.55, 1.13, 30.81], [-4.05, 4.78, 30.64], [-8.29, -1.67, 30.64], [-3.37, 7.52, 30.64], [-1.06, -0.47, 28.39], [-8.7, -0.05, 28.38], [-4.57, 6.36, 28.37], [-8.01, 2.72, 28.37], [-2.92, 5.96, 26.04], [-6.4, 2.34, 26.04], [-9.18, 1.54, 26.04], [-7.09, -0.48, 26.04], [-7.58, 1.15, 23.66], [-4.07, 4.74, 23.72], [-8.23, -1.69, 23.72], [-3.4, 7.56, 23.71], [-1.09, -0.53, 21.36], [-8.79, -0.16, 21.43], [-5.96, 0.77, 21.36], [-8.1, 2.85, 21.31]], "largest_force_eV_per_A": 0.043}, "run_times": ["structure search with the learned potential PET-MAD and D3 (138 atoms): 174 s on 16 vCPUs (AMD EPYC).", "r²SCAN+rVV10 relaxation of a slab in our DFT code, 3 runs (60 to 138 atoms): 127 to 740 s each on 16 vCPUs (Intel Xeon).", "r²SCAN+rVV10 single point of a slab in our DFT code (138 atoms): 256 s on 60 vCPUs (AMD EPYC).", "r²SCAN+rVV10 single point of a slab in our DFT code, 2 runs (60 to 78 atoms): 54 to 219 s each on 16 vCPUs (Intel Xeon)."]}